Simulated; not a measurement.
{"material": "amorphous Ti₀.₆Al₀.₄O₁.₈ on Si", "family": "amorphous insulators on silicon, germanium and other cubic channels", "design": {"channel": "Si", "host": "Ti", "guest": "Al", "share": 0.4, "nitrogen": 0}, "what": "one periodic stack of amorphous Ti₀.₆Al₀.₄O₁.₈ and Si(001), with two interfaces", "formula": "Al18Ti27O97Si88", "method": "A stack is periodic, with two abrupt interfaces on Si(001), and has no native oxide, interlayer, hydrogen or fixed charge. The insulator has just enough extra anions to take the electrons of the faces' cut bonds. The insulator was melted and quenched between the faces by the learned potential PET-MAD, with every mass set to 25 u, under restraints that keep the channel whole, its back bonds free of anions, the anions apart and the film unpolarised. Then r²SCAN relaxed it for up to about eight steps at one k-point, with the channel's inner planes held, and lined up the two sides by the potentials at their atoms. The insulator's edges are medians over 6 cells of the glass alone, which PET-MAD quenched and r²SCAN relaxed. They are from PBE0 with 1/ε∞ of exact exchange, in one snapshot of PET-MAD's zero-point and 300 K vibrations. The channel's edges are HSE06's at r²SCAN's lattice, with the valence edge raised as spin–orbit coupling raises r²SCAN's. The code is our DFT code, but for the channel's lattice and spin–orbit shift and the glass's ε∞, which are VASP's.", "check_against_measurements": {"summary": "This method failed its check, against internal photoemission from one group on 12 channels and photoemission from seven groups on silicon. Between channels, a change in the insulator's conduction edge over the channel's valence edge was 0.68 eV off (root mean square), where 0.5 was allowed and predicting no change gives 0.70. A change of insulator was 0.69 eV off for electrons, against 0.64, and 0.87 for holes, against 0.92. Without silica, both were about twice as far off as predicting no change. Against internal photoemission, the conduction edges of insulators other than silica lay 0.5 eV too low on silicon, on average, and 0.5 eV too high on germanium. Barriers for holes were 0.7 eV too high on average, and Al₂O₃'s and HfO₂'s on silicon 0.9 to 2.3 eV too high. Nine of the alloy channels weren't compared, SiGe among them. The channel's gap, which the barrier for electrons subtracts, is unchecked, as are the density, the permittivity and the bonds.", "properties": {}}, "caveats": ["The potential feels no long-range field, and it sets where the ions near the interface end up, and so the interface's dipole. Melting eight pairs again in r²SCAN moved their mean barriers by up to 0.7 eV, and the standard errors leave that out.", "A stack has a gap if r²SCAN gives it over 0.3 eV at its one k-point. The others are averaged in, and the mean is unsound if they are the majority.", "By our own rule, a cell is partly crystallised if its cations' strongest Bragg peak is over half a perfect crystal's. Glassy ones have 0.15 to 0.4 of it, and some lie between.", "The hybrid's gaps of these glasses can miss those of real films by about 2 eV either way. Silica's is 9.9 eV against a measured 8.9 (Afanas'ev and Stesmans, 2000)."], "against_photoemission": "This very pair wasn't compared. In the check's TiO₂ on Si, the barrier for holes is 1.13 eV above one group's measured value. This design may miss by another amount.", "this_stack": {"electron_barrier_ev": null, "hole_barrier_ev": null, "r2scan_gap_at_one_k_point_ev": 0.076}, "mean_of_all_stacks": {"electron_barrier_ev": null, "hole_barrier_ev": null, "percent_with_a_gap": 20.0}, "partly_crystallised": false, "strongest_bragg_peak_of_the_cations": 0.247, "mean_atom_of_the_channel_faces": {"bonds_to_insulator_anions": 2.0, "bonds_to_insulator_cations": 0.0, "bonds_along_the_face": 0.0, "share_with_under_four_bonds": 0.0}, "largest_force_left_ev_angstrom": 0.065, "quench_ps": 13.8, "structure_from_learned_potential": {"lattice_angstrom": [[10.88, 0.0, 0.0], [0.0, 10.88, 0.0], [0.0, 0.0, 32.078]], "sites_fractional": [["Si", 0.9793, 0.9757, 0.4257], ["Si", 0.2736, 0.2729, 0.4171], ["Si", 0.0237, 0.5334, 0.4239], ["Si", 0.2337, 0.7377, 0.4249], ["Si", 0.5193, 0.0222, 0.417], ["Si", 0.7318, 0.2245, 0.4255], ["Si", 0.4817, 0.475, 0.4234], ["Si", 0.7675, 0.7753, 0.4206], ["Si", 0.1249, 0.3851, 0.3812], ["Si", 0.377, 0.1291, 0.3764], ["Si", 0.1248, 0.8761, 0.3821], ["Si", 0.3779, 0.6273, 0.3836], ["Si", 0.6323, 0.3759, 0.3831], ["Si", 0.8804, 0.1251, 0.3835], ["Si", 0.6278, 0.8779, 0.3779], ["Si", 0.879, 0.6317, 0.3807], ["Si", 0.0017, 0.2529, 0.3406], ["Si", 0.2484, 0.9996, 0.3388], ["Si", 0.0028, 0.7534, 0.3382], ["Si", 0.2531, 0.505, 0.339], ["Si", 0.5072, 0.255, 0.3379], ["Si", 0.7549, 0.0054, 0.3384], ["Si", 0.5, 0.7493, 0.3393], ["Si", 0.7533, 0.5026, 0.3402], ["Si", 0.125, 0.125, 0.2968], ["Si", 0.375, 0.375, 0.2968], ["Si", 0.125, 0.625, 0.2968], ["Si", 0.375, 0.875, 0.2968], ["Si", 0.625, 0.125, 0.2968], ["Si", 0.875, 0.375, 0.2968], ["Si", 0.625, 0.625, 0.2968], ["Si", 0.875, 0.875, 0.2968], ["Si", 0.0, 0.0, 0.2544], ["Si", 0.25, 0.25, 0.2544], ["Si", 0.0, 0.5, 0.2544], ["Si", 0.25, 0.75, 0.2544], ["Si", 0.5, 0.0, 0.2544], ["Si", 0.75, 0.25, 0.2544], ["Si", 0.5, 0.5, 0.2544], ["Si", 0.75, 0.75, 0.2544], ["Si", 0.125, 0.375, 0.212], ["Si", 0.375, 0.125, 0.212], ["Si", 0.125, 0.875, 0.212], ["Si", 0.375, 0.625, 0.212], ["Si", 0.625, 0.375, 0.212], ["Si", 0.875, 0.125, 0.212], ["Si", 0.625, 0.875, 0.212], ["Si", 0.875, 0.625, 0.212], ["Si", 0.0, 0.25, 0.1696], ["Si", 0.25, 0.0, 0.1696], ["Si", 0.0, 0.75, 0.1696], ["Si", 0.25, 0.5, 0.1696], ["Si", 0.5, 0.25, 0.1696], ["Si", 0.75, 0.0, 0.1696], ["Si", 0.5, 0.75, 0.1696], ["Si", 0.75, 0.5, 0.1696], ["Si", 0.125, 0.125, 0.1272], ["Si", 0.375, 0.375, 0.1272], ["Si", 0.125, 0.625, 0.1272], ["Si", 0.375, 0.875, 0.1272], ["Si", 0.625, 0.125, 0.1272], ["Si", 0.875, 0.375, 0.1272], ["Si", 0.625, 0.625, 0.1272], ["Si", 0.875, 0.875, 0.1272], ["Si", 0.9933, 0.007, 0.0877], ["Si", 0.2522, 0.2492, 0.0846], ["Si", 0.0015, 0.498, 0.0833], ["Si", 0.252, 0.7482, 0.0837], ["Si", 0.5009, 0.999, 0.0833], ["Si", 0.7475, 0.2505, 0.0831], ["Si", 0.4967, 0.5013, 0.084], ["Si", 0.7545, 0.7432, 0.0862], ["Si", 0.1298, 0.3739, 0.0412], ["Si", 0.3753, 0.1256, 0.0405], ["Si", 0.118, 0.8821, 0.0489], ["Si", 0.3727, 0.6212, 0.0384], ["Si", 0.6172, 0.3728, 0.0409], ["Si", 0.8721, 0.1215, 0.0414], ["Si", 0.6313, 0.8663, 0.0449], ["Si", 0.8738, 0.6201, 0.0408], ["Si", 0.0178, 0.2308, 0.0013], ["Si", 0.2146, 0.0236, 0.0051], ["Si", 0.9895, 0.7709, 0.0053], ["Si", 0.2706, 0.471, 0.9944], ["Si", 0.4793, 0.2653, 0.9952], ["Si", 0.7761, 0.962, 0.0017], ["Si", 0.5266, 0.7296, 0.0007], ["Si", 0.7215, 0.5171, 0.9991], ["O", 0.892, 0.6394, 0.6409], ["Ti", 0.0279, 0.5873, 0.6047], ["Ti", 0.908, 0.1387, 0.7741], ["Ti", 0.495, 0.2424, 0.7418], ["O", 0.8031, 0.8851, 0.5961], ["O", 0.6931, 0.4732, 0.6308], ["O", 0.893, 0.9498, 0.8771], ["O", 0.2683, 0.7421, 0.9095], ["Al", 0.61, 0.8942, 0.6559], ["Al", 0.1572, 0.1013, 0.4903], ["O", 0.9566, 0.4877, 0.4651], ["O", 0.6196, 0.0286, 0.6253], ["O", 0.0457, 0.2529, 0.773], ["O", 0.2653, 0.3471, 0.6677], ["O", 0.0859, 0.7161, 0.9735], ["Al", 0.8022, 0.5315, 0.6673], ["O", 0.3967, 0.9873, 0.893], ["O", 0.7595, 0.5678, 0.5205], ["O", 0.212, 0.5151, 0.9513], ["O", 0.9083, 0.3536, 0.5348], ["O", 0.2714, 0.0172, 0.5189], ["O", 0.7026, 0.0039, 0.9612], ["O", 0.3933, 0.1442, 0.59], ["O", 0.4847, 0.3612, 0.6257], ["O", 0.5393, 0.5829, 0.5619], ["O", 0.5623, 0.7842, 0.62], ["Ti", 0.9995, 0.5569, 0.8586], ["O", 0.9807, 0.5995, 0.7361], ["O", 0.4452, 0.5883, 0.6533], ["Al", 0.1959, 0.8296, 0.6062], ["O", 0.0461, 0.7707, 0.6056], ["O", 0.6756, 0.586, 0.6984], ["Al", 0.7961, 0.0726, 0.8686], ["O", 0.81, 0.7684, 0.7531], ["Ti", 0.8715, 0.9083, 0.7255], ["O", 0.6776, 0.1056, 0.556], ["Al", 0.6425, 0.1122, 0.9295], ["O", 0.9607, 0.4918, 0.8029], ["O", 0.1733, 0.9848, 0.5977], ["O", 0.885, 0.8666, 0.9863], ["O", 0.2624, 0.4977, 0.7837], ["O", 0.1132, 0.4055, 0.7176], ["O", 0.3214, 0.2704, 0.7548], ["O", 0.7663, 0.2416, 0.4748], ["O", 0.0351, 0.023, 0.4692], ["O", 0.9281, 0.7088, 0.8284], ["Ti", 0.4772, 0.9204, 0.7534], ["Ti", 0.2311, 0.9094, 0.7982], ["O", 0.0348, 0.1952, 0.6786], ["O", 0.1366, 0.7774, 0.7703], ["O", 0.888, 0.4062, 0.6909], ["Ti", 0.5875, 0.4421, 0.5881], ["O", 0.9557, 0.9775, 0.7691], ["O", 0.6975, 0.3776, 0.848], ["O", 0.15, 0.2126, 0.6109], ["O", 0.4736, 0.195, 0.8459], ["Al", 0.1517, 0.6488, 0.9295], ["O", 0.8707, 0.8754, 0.4364], ["Al", 0.2441, 0.1026, 0.5683], ["O", 0.6502, 0.3429, 0.5485], ["O", 0.2203, 0.2993, 0.8361], ["O", 0.8161, 0.0956, 0.7242], ["O", 0.7761, 0.19, 0.908], ["Ti", 0.3531, 0.8641, 0.9298], ["Ti", 0.091, 0.3374, 0.6616], ["O", 0.1311, 0.633, 0.4366], ["Ti", 0.618, 0.6264, 0.5002], ["Ti", 0.2821, 0.4424, 0.7325], ["Al", 0.9072, 0.5095, 0.5157], ["Al", 0.8875, 0.6402, 0.7812], ["Al", 0.724, 0.4015, 0.7949], ["O", 0.7395, 0.5607, 0.7791], ["O", 0.5391, 0.2087, 0.9529], ["O", 0.4571, 0.1851, 0.6865], ["Al", 0.2014, 0.221, 0.7898], ["O", 0.4075, 0.9219, 0.8103], ["O", 0.8281, 0.3155, 0.7605], ["O", 0.8975, 0.1518, 0.5686], ["O", 0.4731, 0.9744, 0.4625], ["O", 0.9575, 0.2899, 0.9593], ["O", 0.5299, 0.0849, 0.76], ["Al", 0.5428, 0.34, 0.8402], ["O", 0.4485, 0.4388, 0.7193], ["O", 0.7893, 0.192, 0.6431], ["O", 0.2863, 0.8046, 0.4665], ["O", 0.2585, 0.9487, 0.9646], ["O", 0.5388, 0.5154, 0.4679], ["O", 0.3761, 0.368, 0.9823], ["Al", 0.5337, 0.0579, 0.5797], ["Ti", 0.4778, 0.7506, 0.5744], ["Ti", 0.2779, 0.4501, 0.8396], ["O", 0.4346, 0.4494, 0.854], ["O", 0.5588, 0.7772, 0.755], ["O", 0.2552, 0.8057, 0.6591], ["Ti", 0.8442, 0.3443, 0.923], ["O", 0.4693, 0.9279, 0.5565], ["O", 0.0128, 0.5746, 0.5503], ["Ti", 0.4841, 0.0359, 0.8505], ["O", 0.4973, 0.7527, 0.5124], ["O", 0.377, 0.3715, 0.4333], ["O", 0.0054, 0.3991, 0.6126], ["O", 0.2542, 0.0676, 0.667], ["Ti", 0.392, 0.8925, 0.501], ["O", 0.1346, 0.1949, 0.5355], ["O", 0.7589, 0.4473, 0.9556], ["O", 0.0122, 0.6894, 0.8992], ["O", 0.6212, 0.1253, 0.428], ["O", 0.7603, 0.8743, 0.6779], ["O", 0.1766, 0.5716, 0.6282], ["O", 0.5738, 0.3382, 0.7834], ["O", 0.6908, 0.7182, 0.4588], ["Ti", 0.9931, 0.8269, 0.8645], ["O", 0.1192, 0.1277, 0.9869], ["Ti", 0.3619, 0.2244, 0.6462], ["O", 0.2173, 0.1986, 0.4548], ["Ti", 0.976, 0.4094, 0.7514], ["O", 0.2434, 0.6104, 0.7087], ["Al", 0.1035, 0.0792, 0.6428], ["O", 0.3138, 0.7462, 0.5825], ["O", 0.6252, 0.625, 0.9849], ["O", 0.3101, 0.9064, 0.7395], ["Ti", 0.7922, 0.0596, 0.6071], ["Ti", 0.7891, 0.2498, 0.6955], ["O", 0.1614, 0.5448, 0.8676], ["O", 0.8236, 0.1361, 0.8204], ["O", 0.9558, 0.001, 0.6368], ["O", 0.4812, 0.8014, 0.9592], ["Al", 0.2949, 0.6408, 0.6569], ["Al", 0.3236, 0.9344, 0.6856], ["O", 0.4858, 0.9219, 0.6902], ["Ti", 0.5432, 0.4732, 0.6742], ["Ti", 0.1049, 0.7106, 0.7234], ["Al", 0.6746, 0.6738, 0.7448], ["O", 0.9311, 0.4356, 0.887], ["O", 0.9984, 0.8316, 0.6964], ["O", 0.6398, 0.3115, 0.703], ["O", 0.1967, 0.0633, 0.7933], ["Ti", 0.7665, 0.2387, 0.5312], ["O", 0.6377, 0.0315, 0.878], ["Ti", 0.0161, 0.2698, 0.5703], ["Ti", 0.9045, 0.8326, 0.635], ["O", 0.1388, 0.8763, 0.8454]]}, "structure_after_r2scan": {"lattice_angstrom": [[10.88, 0.0, 0.0], [0.0, 10.88, 0.0], [0.0, 0.0, 32.078]], "sites_fractional": [["Si", 0.9766, 0.9753, 0.4251], ["Si", 0.2739, 0.2744, 0.4173], ["Si", 0.018, 0.5321, 0.4238], ["Si", 0.2286, 0.7317, 0.425], ["Si", 0.5175, 0.0239, 0.4169], ["Si", 0.7283, 0.2215, 0.4241], ["Si", 0.4801, 0.474, 0.4228], ["Si", 0.7702, 0.7745, 0.4198], ["Si", 0.1221, 0.3835, 0.3821], ["Si", 0.3756, 0.1301, 0.3766], ["Si", 0.1245, 0.8755, 0.3829], ["Si", 0.3757, 0.6261, 0.3838], ["Si", 0.6307, 0.3753, 0.383], ["Si", 0.8779, 0.1236, 0.383], ["Si", 0.6256, 0.8769, 0.379], ["Si", 0.8783, 0.631, 0.3797], ["Si", 0.0009, 0.252, 0.3404], ["Si", 0.2482, 0.9987, 0.339], ["Si", 0.0033, 0.7536, 0.3381], ["Si", 0.2507, 0.5032, 0.3393], ["Si", 0.5065, 0.2541, 0.3377], ["Si", 0.7524, 0.0031, 0.3384], ["Si", 0.4987, 0.7487, 0.3395], ["Si", 0.7522, 0.5014, 0.3397], ["Si", 0.125, 0.125, 0.2968], ["Si", 0.375, 0.375, 0.2968], ["Si", 0.125, 0.625, 0.2968], ["Si", 0.375, 0.875, 0.2968], ["Si", 0.625, 0.125, 0.2968], ["Si", 0.875, 0.375, 0.2968], ["Si", 0.625, 0.625, 0.2968], ["Si", 0.875, 0.875, 0.2968], ["Si", 0.0, 0.0, 0.2544], ["Si", 0.25, 0.25, 0.2544], ["Si", 0.0, 0.5, 0.2544], ["Si", 0.25, 0.75, 0.2544], ["Si", 0.5, 0.0, 0.2544], ["Si", 0.75, 0.25, 0.2544], ["Si", 0.5, 0.5, 0.2544], ["Si", 0.75, 0.75, 0.2544], ["Si", 0.125, 0.375, 0.212], ["Si", 0.375, 0.125, 0.212], ["Si", 0.125, 0.875, 0.212], ["Si", 0.375, 0.625, 0.212], ["Si", 0.625, 0.375, 0.212], ["Si", 0.875, 0.125, 0.212], ["Si", 0.625, 0.875, 0.212], ["Si", 0.875, 0.625, 0.212], ["Si", 0.0, 0.25, 0.1696], ["Si", 0.25, 0.0, 0.1696], ["Si", 0.0, 0.75, 0.1696], ["Si", 0.25, 0.5, 0.1696], ["Si", 0.5, 0.25, 0.1696], ["Si", 0.75, 0.0, 0.1696], ["Si", 0.5, 0.75, 0.1696], ["Si", 0.75, 0.5, 0.1696], ["Si", 0.125, 0.125, 0.1272], ["Si", 0.375, 0.375, 0.1272], ["Si", 0.125, 0.625, 0.1272], ["Si", 0.375, 0.875, 0.1272], ["Si", 0.625, 0.125, 0.1272], ["Si", 0.875, 0.375, 0.1272], ["Si", 0.625, 0.625, 0.1272], ["Si", 0.875, 0.875, 0.1272], ["Si", 0.9939, 0.0066, 0.0882], ["Si", 0.2532, 0.2483, 0.085], ["Si", 0.0018, 0.4977, 0.084], ["Si", 0.2527, 0.7471, 0.0844], ["Si", 0.5011, 0.999, 0.084], ["Si", 0.7476, 0.2505, 0.0839], ["Si", 0.4961, 0.5012, 0.0843], ["Si", 0.7539, 0.7434, 0.0865], ["Si", 0.13, 0.3735, 0.0422], ["Si", 0.377, 0.1246, 0.0408], ["Si", 0.1189, 0.88, 0.0501], ["Si", 0.3714, 0.6209, 0.0384], ["Si", 0.6165, 0.3712, 0.0419], ["Si", 0.8711, 0.1218, 0.0423], ["Si", 0.6291, 0.8665, 0.0455], ["Si", 0.8742, 0.6194, 0.0418], ["Si", 0.022, 0.2263, 0.0039], ["Si", 0.2175, 0.0195, 0.0071], ["Si", 0.9857, 0.7734, 0.0075], ["Si", 0.2688, 0.4701, 0.9956], ["Si", 0.4786, 0.2666, 0.9962], ["Si", 0.7738, 0.9637, 0.0035], ["Si", 0.5282, 0.7268, 0.0019], ["Si", 0.7221, 0.5151, 0.0018], ["O", 0.8941, 0.6367, 0.64], ["Ti", 0.0276, 0.589, 0.6018], ["Ti", 0.8985, 0.1346, 0.7727], ["Ti", 0.4902, 0.2441, 0.7364], ["O", 0.7975, 0.8835, 0.5948], ["O", 0.6886, 0.4732, 0.6276], ["O", 0.8981, 0.9481, 0.8757], ["O", 0.2677, 0.7381, 0.9109], ["Al", 0.6068, 0.8923, 0.6525], ["Al", 0.1534, 0.1019, 0.4885], ["O", 0.9437, 0.4898, 0.4645], ["O", 0.6154, 0.0278, 0.6226], ["O", 0.0371, 0.2467, 0.7709], ["O", 0.2565, 0.3507, 0.6652], ["O", 0.0784, 0.722, 0.9737], ["Al", 0.799, 0.5283, 0.664], ["O", 0.3946, 0.9815, 0.8921], ["O", 0.7495, 0.563, 0.5268], ["O", 0.205, 0.5151, 0.953], ["O", 0.9009, 0.3553, 0.5352], ["O", 0.2653, 0.0162, 0.5175], ["O", 0.7021, 0.0073, 0.9627], ["O", 0.3892, 0.146, 0.587], ["O", 0.478, 0.3696, 0.6221], ["O", 0.5242, 0.5805, 0.5605], ["O", 0.5566, 0.783, 0.617], ["Ti", 0.997, 0.553, 0.8582], ["O", 0.9742, 0.595, 0.7365], ["O", 0.4412, 0.5948, 0.6536], ["Al", 0.1929, 0.8301, 0.6007], ["O", 0.0419, 0.7723, 0.6028], ["O", 0.6744, 0.5833, 0.6958], ["Al", 0.797, 0.0705, 0.8693], ["O", 0.8087, 0.7656, 0.7518], ["Ti", 0.8668, 0.9051, 0.7231], ["O", 0.678, 0.1023, 0.5542], ["Al", 0.644, 0.1148, 0.9304], ["O", 0.9505, 0.4863, 0.8026], ["O", 0.1685, 0.9867, 0.5956], ["O", 0.8825, 0.8688, 0.9883], ["O", 0.2566, 0.4928, 0.7794], ["O", 0.1045, 0.4023, 0.7158], ["O", 0.313, 0.2666, 0.7496], ["O", 0.7717, 0.2456, 0.473], ["O", 0.0294, 0.0261, 0.4688], ["O", 0.9292, 0.7065, 0.8273], ["Ti", 0.4762, 0.9218, 0.7493], ["Ti", 0.2332, 0.9049, 0.7953], ["O", 0.0264, 0.1913, 0.6767], ["O", 0.136, 0.7732, 0.769], ["O", 0.8816, 0.4021, 0.688], ["Ti", 0.5858, 0.4432, 0.5832], ["O", 0.9483, 0.9741, 0.7673], ["O", 0.6885, 0.3732, 0.8441], ["O", 0.147, 0.2136, 0.6101], ["O", 0.471, 0.1862, 0.8436], ["Al", 0.1491, 0.6517, 0.9327], ["O", 0.8705, 0.8743, 0.4374], ["Al", 0.2402, 0.1018, 0.5656], ["O", 0.641, 0.3348, 0.5453], ["O", 0.2174, 0.2885, 0.8311], ["O", 0.8095, 0.094, 0.7226], ["O", 0.7798, 0.1894, 0.9085], ["Ti", 0.3549, 0.8595, 0.9308], ["Ti", 0.0817, 0.3342, 0.6603], ["O", 0.1257, 0.6292, 0.4385], ["Ti", 0.6187, 0.6271, 0.4985], ["Ti", 0.2757, 0.4371, 0.7279], ["Al", 0.8967, 0.5105, 0.515], ["Al", 0.8806, 0.6367, 0.7812], ["Al", 0.7138, 0.4003, 0.7917], ["O", 0.7314, 0.5603, 0.7773], ["O", 0.5401, 0.2113, 0.9537], ["O", 0.4503, 0.1885, 0.6805], ["Al", 0.1952, 0.2132, 0.7843], ["O", 0.4093, 0.9243, 0.8073], ["O", 0.8195, 0.3138, 0.7589], ["O", 0.8964, 0.1512, 0.567], ["O", 0.461, 0.9719, 0.4608], ["O", 0.9665, 0.2861, 0.9606], ["O", 0.5255, 0.087, 0.7538], ["Al", 0.5356, 0.3325, 0.8369], ["O", 0.4427, 0.4336, 0.7148], ["O", 0.7852, 0.1876, 0.6405], ["O", 0.281, 0.7954, 0.4677], ["O", 0.2638, 0.9439, 0.9665], ["O", 0.5388, 0.5153, 0.4675], ["O", 0.3749, 0.3685, 0.9828], ["Al", 0.5312, 0.0597, 0.5767], ["Ti", 0.4735, 0.7524, 0.5705], ["Ti", 0.272, 0.4402, 0.8346], ["O", 0.427, 0.4422, 0.8501], ["O", 0.5605, 0.7806, 0.7524], ["O", 0.2581, 0.8069, 0.6529], ["Ti", 0.8508, 0.3408, 0.9264], ["O", 0.4687, 0.9304, 0.5541], ["O", 0.0078, 0.5753, 0.548], ["Ti", 0.4852, 0.0284, 0.8507], ["O", 0.5041, 0.7552, 0.5106], ["O", 0.376, 0.3722, 0.4349], ["O", 0.0046, 0.4015, 0.6114], ["O", 0.2477, 0.067, 0.6659], ["Ti", 0.3835, 0.8895, 0.4997], ["O", 0.1304, 0.1946, 0.5346], ["O", 0.7636, 0.4416, 0.9588], ["O", 0.0178, 0.6867, 0.8978], ["O", 0.6182, 0.1236, 0.4327], ["O", 0.7545, 0.8709, 0.6764], ["O", 0.1811, 0.5791, 0.6218], ["O", 0.5635, 0.3361, 0.7796], ["O", 0.7039, 0.7108, 0.4596], ["Ti", 0.9974, 0.8243, 0.8629], ["O", 0.1212, 0.1224, 0.9889], ["Ti", 0.354, 0.2307, 0.6413], ["O", 0.219, 0.2025, 0.456], ["Ti", 0.9683, 0.4053, 0.7511], ["O", 0.2322, 0.6089, 0.705], ["Al", 0.0998, 0.077, 0.6407], ["O", 0.3072, 0.7576, 0.5719], ["O", 0.6273, 0.6225, 0.9862], ["O", 0.3097, 0.9009, 0.7361], ["Ti", 0.7868, 0.0572, 0.6032], ["Ti", 0.785, 0.2464, 0.6925], ["O", 0.1576, 0.533, 0.863], ["O", 0.817, 0.1293, 0.8196], ["O", 0.9539, 0.9955, 0.6362], ["O", 0.4836, 0.7979, 0.9597], ["Al", 0.2897, 0.6434, 0.6549], ["Al", 0.3203, 0.9331, 0.6819], ["O", 0.4824, 0.9222, 0.6868], ["Ti", 0.5387, 0.4755, 0.67], ["Ti", 0.0965, 0.7051, 0.7227], ["Al", 0.6729, 0.6736, 0.7416], ["O", 0.9289, 0.4363, 0.8887], ["O", 0.9954, 0.8268, 0.6954], ["O", 0.6353, 0.308, 0.7], ["O", 0.1908, 0.0557, 0.7882], ["Ti", 0.7657, 0.2379, 0.5285], ["O", 0.6385, 0.0307, 0.8793], ["Ti", 0.0137, 0.2712, 0.5686], ["Ti", 0.9026, 0.8307, 0.6328], ["O", 0.1438, 0.8724, 0.8433]]}, "definitions": "The barrier for holes is the channel's valence edge less the insulator's, and that for electrons is the insulator's conduction edge less the channel's. By our own rule, the glass's valence edge passes over one filled level for every 20 anions, which in oxides usually puts it 0.2 to 0.7 eV under the highest, and with nitrogen can put it further. Its conduction edge passes over up to as many empty levels that are spread over fewer than ten atoms.", "notes_on_the_results": {"why_null": "Most of this design's stacks have no gap, so charge can cross their interfaces and pin the line-up. The mean barriers are left null, as are those of each stack with no gap."}, "run_times": ["r²SCAN and HSE06 on the channel's crystal in our DFT code (8 atoms): 26 s on 16 vCPUs (Intel Xeon).", "melt, quench and vibrations of the glass with PET-MAD, 6 runs (112 atoms): 2,667 to 2,996 s each on 4 vCPUs (AMD EPYC).", "r²SCAN relaxation of the glass in our DFT code, 6 runs (112 atoms): 187 to 575 s each on 16 vCPUs (AMD EPYC, Intel Xeon).", "levels of the glass in our DFT code, once with HSE06 and twice with dielectric-dependent PBE0, 6 runs (112 atoms): 313 to 1,207 s each on 16 vCPUs (AMD EPYC, Intel Xeon).", "melt and quench of the insulator on the channel with PET-MAD, 10 runs (230 atoms): 510 to 1,235 s each on 16 vCPUs (AMD EPYC, Intel Xeon).", "r²SCAN relaxation of the stack in our DFT code, 10 runs (230 atoms): 140 to 668 s each on 16 vCPUs (AMD EPYC, Intel Xeon)."]}